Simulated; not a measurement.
{"formula": "LiVO(PO4)", "space_group": "Pnma", "property": "magnetic ordering temperature, exchange couplings and magnons", "method": {"name": "r²SCAN+U (U = 1 eV on V) fit to collinear orders' energies, with a classical Monte Carlo", "program": "The DFT code and UppASD 6.0.2", "known_error": "On oxides and fluorides with a U it was mostly too low, and came within a quarter of the measured ordering temperature for 7 of 9 in our first test but only 1 of 11 in a second, where it gave 0.1 to 2 times the measured one, and it was far too high for a ferromagnetic iodide."}, "notes": ["These values belong to the calculated collinear order, which may well not be the real one, and another order would have others.", "The couplings are from the energies of collinear orders, with the relaxed crystal held. 15 runs were made, in cells of up to 64 atoms. The k-meshes have 16 to 36 points.", "The model leaves out anisotropy, which can hold a collinear order against a small gain.", "The Curie–Weiss temperature is much rougher than an ordering temperature, and can have the wrong sign where couplings compete.", "A coupling's neighbours are the number of such pairs that an atom of its first site has, on average.", "With the same couplings, quantum spins S would have mean-field and Curie–Weiss temperatures (S + 1)/S times as large as these classical ones.", "With a U the couplings and magnons may still be too strong. Classical spins order too low, which can hide that in the temperature.", "The remaining notes are on the crystal's structure and ground state.", "r²SCAN+U can choose the wrong magnetic order, or give one to a crystal that really has none.", "A U can give moments to a compound with one d electron that really has none, as it does the metal SrVO₃, and VO₂, whose ions really pair."], "caution": "Some of these results are doubtful; see the notes after them.", "structure": {"cell": {"a": 7.374, "b": 6.297, "c": 7.215}, "sites": [["Li", "4a", 0, 0, 0], ["V", "4c", 0.1716, 0.25, 0.2792], ["P", "4c", 0.3744, 0.25, 0.8742], ["O", "4c", 0.0467, 0.25, 0.5097], ["O", "4c", 0.2035, 0.25, -0.0012], ["O", "4c", 0.3864, 0.25, 0.3413], ["O", "8d", 0.1286, 0.5555, 0.245]], "relaxed_in": "r²SCAN+U (U = 1 eV on V)", "starting_structure": "a calculated one from the Materials Project"}, "values": {"neel_temperature_K": null, "mean_field_temperature_K": null, "curie_weiss_temperature_K": -7.1, "model_keeps_the_order": false, "magnon_bandwidth_meV": null, "mean_spins_with_what_they_induce_μB": {"V": 1.0}, "chief_couplings": [{"pair": "V–V", "distance_Å": 3.71, "neighbours": 2, "spins": "parallel", "J_meV": 0.34}, {"pair": "V–V", "distance_Å": 4.93, "neighbours": 4, "spins": "opposed", "J_meV": 0.14}, {"pair": "V–V", "distance_Å": 5.14, "neighbours": 2, "spins": "opposed", "J_meV": -1.44}, {"pair": "V–V", "distance_Å": 5.71, "neighbours": 2, "spins": "opposed", "J_meV": 0.0}, {"pair": "V–V", "distance_Å": 6.3, "neighbours": 2, "spins": "parallel", "J_meV": -0.13}, {"pair": "V–V", "distance_Å": 6.6, "neighbours": 2, "spins": "opposed", "J_meV": 0.01}, {"pair": "V–V", "distance_Å": 7.04, "neighbours": 2, "spins": "opposed", "J_meV": 0.02}]}, "ground_state": {"method": "r²SCAN+U", "program": "dft", "energy_above_hull_meV_per_atom": 0, "magnetic_order": "antiferromagnetic"}, "notes_on_the_results": {"notes": ["They are fitted to E = −Σ J e·e over pairs of unit vectors, so a positive J favours parallel spins. There are 7 couplings, out to 7.0 Å, which take in those of longer bonds. The fit misses the energies by 0.00 meV per spin, where those energies span 3.5 meV per spin.", "All of one atom's couplings add up to: V +2.68 meV. In such a sum each counts as positive where it favours this order. In the model, parallel spins lie 2.3 meV per spin above this order, with the structure held.", "Cooled in UppASD, the model ends in a spiral or canted state, 0.03 meV per spin below this order. That gain is 2.5% of the cooled state's energy. In that state the V–V pairs at 3.71 Å that are parallel in this order have a mean cosine of +0.50, and the V–V pairs at 4.93 Å that are opposed in this order have a mean cosine of −0.32.", "In a classical Monte Carlo (UppASD) the cooled state orders at 1.9 K, against 11 K in mean field. Since that state isn't the collinear order that was calculated, neither of its temperatures is given as a value."]}, "run_times": {"this_property": ["r²SCAN+U single point, 3 runs (32 atoms, 36 k-points, spin-polarised): 31 to 57 s each on 4 vCPUs (AMD EPYC), summing to 2.4 min.", "r²SCAN+U single point, 12 runs (spin-polarised): from 11 s (32 atoms, 36 k-points) to 37 s (64 atoms, 18 k-points) on 16 vCPUs (AMD EPYC), summing to 5.2 min.", "UppASD, classical Heisenberg Monte Carlo temperature scan with the model's ground state (4 spins and 32 couplings per cell, supercells of some thousands of spins): 33 s on 16 vCPUs (AMD EPYC).", "Together these used 1.7 vCPU-hours."]}}